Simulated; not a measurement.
{"formula": "MgMo3S4", "space_group": "P-1", "property": "point defect", "of": {"defect": "Cl on S's site", "site": ["S", "2i", 0.2101, 0.673, 0.2027]}, "method": {"name": "HSE06 supercell at one k-point, with the atoms held where r²SCAN left them after a search in PBEsol, and corrected for its size", "program": "VASP 6.6.1, with our DFT code for the band gap and the permittivities, and pydefect 0.10.1 for the correction"}, "notes": ["Only the nearest neighbours are listed, so longer bonds may be left out.", "The remaining notes are on the crystal's structure and ground state.", "The gap in r²SCAN is typically 20 to 30% too narrow, by our tests."], "caution": "The crystal's structure or ground state is in some doubt; see the notes after the results.", "structure": {"cell": {"a": 6.691, "b": 6.627, "c": 6.571, "alpha": 98.09, "beta": 90.94, "gamma": 100.07}, "sites": [["Mg", "2i", 0.1026, 0.291, -0.0169], ["Mo", "2i", 0.2359, 0.0313, 0.4164], ["Mo", "2i", 0.3962, 0.7282, 0.5411], ["Mo", "2i", 0.4562, 0.0957, 0.7694], ["S", "2i", 0.1128, 0.8767, 0.7312], ["S", "2i", 0.2101, 0.673, 0.2027], ["S", "2i", 0.2894, 0.3616, 0.636], ["S", "2i", 0.402, 0.2061, 0.1441]], "relaxed_in": "r²SCAN", "starting_structure": "a calculated one from the Materials Project"}, "values": {"host_band_gap_eV": 1.89, "stable_charges": [1, -1], "transition_levels": [{"charges": "+1/-1", "above_valence_band_eV": 1.65, "below_conduction_band_eV": 0.24}]}, "ground_state": {"method": "r²SCAN", "program": "our DFT code", "energy_above_hull_meV_per_atom": 0, "magnetic_order": "none"}, "notes_on_the_results": {"notes": ["Charges from +1 to −1 were calculated, in a supercell of 48 atoms whose images lie 9.5 Å apart. There, at one mean-value k-point, away from Γ, VASP relaxed 13 defect structures with PBEsol, and then, with r²SCAN, the best at each charge that the defect held. A relaxation stops, often at its first step in the second functional, once it is predicted to gain under 4 meV more in the first or 8 meV in the second, and that gain is counted. One that runs out of steps may have up to 50 meV left. The size correction (after Kumagai and Oba) uses a static permittivity of 15 to 26 by axis. Of three sites it is on the one that is lowest at a charge of +1, by 0.16 and 0.31 eV in PBEsol. Its other charges were started only there, and on another site its levels may differ. Of the four sites that S has, only three were calculated.", "VASP then ran HSE06 on three of the defect's structures and on the perfect cell, with the atoms held. Those are the states that were stable in r²SCAN or might become so, and the hybrid hasn't tested any other charge. The valence-band top is the perfect cell's highest level, moved by r²SCAN's step from its k-point to the true top, and the gap of 1.9 eV is HSE06's by our DFT code.", "As the Fermi level rises through the gap, the defect's charge goes from +1 to −1. (+1/−1) lies 1.65 eV above the valence-band top and 0.24 eV below the conduction-band bottom. It takes more than one electron at once (negative U), and there the charge 0 lies 0.11 eV higher.", "Counting from the valence-band top, the study from r²SCAN's energies, in the same gap, has (+1/−1) at 1.57 eV. Not all of that study's levels are settled.", "At a charge of +1, it has 1 Mg at 2.52 Å and 3 Mo at 2.52 to 2.60 Å, where S had 2 Mg at 2.47 to 2.70 Å and 3 Mo at 2.47 to 2.56 Å (of which 1 Mg is now 3.16 Å away). At a charge of −1, it has 2 Mg at 2.34 Å, where S had 2 Mg at 2.47 to 2.70 Å and 3 Mo at 2.47 to 2.56 Å (of which 3 Mo are now 3.03 to 3.45 Å away), and lies 0.8 Å off the site.", "The remaining notes are on the crystal's structure and ground state.", "The crystal's relaxation moved far from the starting structure."], "on_the_method": {"known_error": "Twenty donors' levels were 0.13 eV from measured ones on average, but the eight deeper than 0.1 eV were 0.3 off and the worst 1.2."}}, "run_times": {"this_property": ["Our DFT code, r²SCAN single point (16 atoms, 36 k-points): 9 s on 4 vCPUs (AMD EPYC).", "Our DFT code, HSE06 single point with band energies (16 atoms, 60 k-points, bands at 10 k-points): 6.1 min on 16 vCPUs (Intel Xeon).", "Our DFT code, r²SCAN single point with band energies (16 atoms, 80 k-points, bands at 4 k-points): 5 s on 16 vCPUs (AMD EPYC).", "Our DFT code, r²SCAN DFPT Γ-point phonons, permittivity and Born charges with their ground state (16 atoms, 90 k-points, further k-points of its own for the field's response): 74 s on 16 vCPUs (AMD EPYC).", "pydefect, finite-size charge corrections, 14 runs: 2 to 3 s each on 4 vCPUs (AMD EPYC), summing to 40 s.", "Its runs, timed or not, include those on the perfect crystal, and the semilocal search for the defect's structures."]}}